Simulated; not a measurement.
{"formula": "Sc3Ru2RhAl3", "space_group": "P-62m", "property": "electric field gradients and quadrupole couplings", "method": {"name": "r²SCAN", "program": "dft", "known_error": "In our tests on 74 crystals, 83 quadrupole couplings of various elements lay typically 10% from the measured ones, and within 25% four times in five, though small ones can be far off."}, "notes": ["The gradients are for atoms at rest. Vzz is the tensor's principal value of largest size. A coupling is the size of eQVzz/h, for the isotope's tabulated quadrupole moment Q (Stone, IAEA, INDC(NDS)-0833, 2021)."], "caution": "Some of these results are doubtful; see the notes after them.", "structure": {"cell": {"a": 6.677, "c": 3.93}, "sites": [["Sc", "3f", 0.4157, 0, 0], ["Ru", "2d", "1/3", "2/3", 0.5], ["Rh", "1a", 0, 0, 0], ["Al", "3g", 0.7558, 0, 0.5]], "relaxed_in": "r²SCAN", "starting_structure": "a calculated one from the Alexandria database"}, "values": {"sites": {"Sc": {"Vzz_1e21_V_per_m2": 1.12, "asymmetry": 0.99, "isotope": "45Sc", "quadrupole_coupling_size_MHz": 5.94, "highest_NQR_line_MHz": 1.14}, "Ru": {"Vzz_1e21_V_per_m2": 6.82, "asymmetry": 0.0, "isotope": "101Ru", "quadrupole_coupling_size_MHz": 75.8, "highest_NQR_line_MHz": 22.7}, "Rh": {"Vzz_1e21_V_per_m2": -2.22, "asymmetry": 0.0}, "Al": {"Vzz_1e21_V_per_m2": -0.9, "asymmetry": 0.15, "Vzz_axis": "at right angles to c", "isotope": "27Al", "quadrupole_coupling_size_MHz": 3.2, "highest_NQR_line_MHz": 0.957}}}, "ground_state": {"method": "r²SCAN", "program": "dft", "energy_above_hull_meV_per_atom": 90, "magnetic_order": "none"}, "notes_on_the_results": {"notes": ["By Löwdin's projections, Al's p orbital along the axis of Vzz holds 0.77 electrons, and the two across it 0.78 each on average. These counts move charge from anions to cations, so they compare only between sites with like neighbours, and to about 0.03 electron. In our tests an imbalance of under 0.2 electron followed the gradient poorly.", "At Sc, Ru and Rh, a coarser mesh of k-points may change the gradient by up to a quarter, or by 0.04 × 10²¹ V/m² where it is small.", "Where the asymmetry is near 1, Vzz's sign and axis say little."]}, "run_times": {"this_property": ["r²SCAN single point with electric field gradients (9 atoms, 3,024 k-points): 15 s on 16 vCPUs (AMD EPYC).", "r²SCAN single point with electric field gradients (9 atoms, 1,600 k-points): 26 s on 4 vCPUs (AMD EPYC).", "r²SCAN single point (9 atoms, 832 k-points): 21 s on 4 vCPUs (AMD EPYC).", "Together these used 7.1 vCPU-minutes."]}}